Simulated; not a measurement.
{"title": "Selective deposition: the packing of a layer of BuNH₂ [butylamine] on amorphous HfO₂ with 6.7 OH per nm²", "series": [{"series": "Selective deposition: a layer of BuNH₂ [butylamine] on each surface", "what_changes": "the surface"}, {"series": "Selective deposition: a layer of each inhibitor on amorphous HfO₂ with 6.7 OH per nm²", "what_changes": "the inhibitor"}], "layer": "a layer of C₄H₁₀N from BuNH₂, held by N–Hf bonds, in place of some of the face's OH", "equation": "BuNH₂ + OH* → C₄H₁₀N* + H₂O", "notation": "A star marks what is bound to the surface.", "method": {"slab": "The slab was cut from a glass that the learned potential PET-MAD-S 1.6 quenched from the melt, and that r²SCAN+rVV10 relaxed to zero stress. Its lower part is held, and carries three split water molecules. That potential placed the water, and annealed the slab, and r²SCAN+rVV10 then chose among several forms. For this record DFT relaxed all but the 49 held atoms of the slab's 105 (Hf₂₈H₁₄O₆₃), in a periodic cell of 11.05 by 10.82 Å at 92° (1.19 nm²) that is 32.5 Å high.", "dft": "Plane-wave PAW DFT, with a cutoff of 540 eV (around which the plane waves fade out), the Γ point alone, Gaussian smearing of 0.01 eV and a dipole correction. Each gas is one molecule in a box, at the same cutoff. Structures were converged on r²SCAN+rVV10's own forces, nearly always to 0.04 eV/Å, and to 0.1 unless a doubt says otherwise, by our optimiser, in which a learned potential only chooses the next point. Each energy is then a single point with a search for lower electronic states, magnetic ones included. The values in HSE06-D3(BJ), optB88-vdW, rev-vdW-DF2 and ωB97M-V are such single points on r²SCAN+rVV10's structures, and not those methods' own minima or saddles.", "form": "Its form is the product of a first reaction on the clean face: condensation of its N–H with the face's O–H group. Our rule on r²SCAN+rVV10's rates picked it as the likeliest to last, of the forms that were calculated.", "search": "Molecules were added one at a time, from 477 starts in all, which the potential PET-MAD (PET-MAD-S 1.6, learned from r²SCAN without spin), with D3(BJ) added, relaxed and ranked. In that search each took the lowest site that was left, and the earlier ones kept theirs, though DFT may have preferred other sites at each coverage. The best were also annealed from 450 K with a second learned potential. At each listed coverage DFT took a few steps from the best few of each search, and relaxed the lowest. A lower packing may exist.", "warnings": "The optimiser's points go through the program's interface for dynamics, which can warn of a trajectory's energy whenever the search jumps to an unrelated structure. A real change of electronic state at a given structure shows against its single point, and is then listed as a doubt."}, "known_errors": ["This method's transition states missed our check against measurements: r²SCAN+rVV10 put 18 of 19, mostly of small molecules on silicon and metals, lower against the gas than experiments do, and was off by 0.38 eV on average (76% of their mean size, or 3.7 decades in a rate at 250 °C), and rev-vdW-DF2 by 0.30 eV (59%). A second check judged r²SCAN+rVV10's mean errors by pass marks that we fixed beforehand. Its measurements are mostly of small molecules, and its desorptions mostly of weakly bound ones, near 200 K. The 55 free-energy barriers to desorption from metals were 22% off, mostly too high, which passes, but is no better than guessing one value for all (rev-vdW-DF2 was 30% off, mostly too low, and misses). Without Au and Ag r²SCAN+rVV10's error is 32%, which would miss. The 31 on bare oxides and graphite were 18% off, which passes (rev-vdW-DF2 was 29% off, and misses). The 20 prefactors of desorption were 1.5 decades off, mostly too high, which only just passes, but is no better than guessing one value for all. The 16 free-energy barriers to a first reaction on metals were 26% off, mostly too low, which misses (rev-vdW-DF2 was 26% off, mostly too low, and misses). The 14 free-energy barriers to a layer's decomposition on metals were 51% off, mostly too high, which misses, and is no better than guessing one value for all (rev-vdW-DF2 was 50% off, and misses). The worst was four times too high, in a perfect layer that left its fragments no free site, and 3 more layers gave no value. The 10 chances that a precursor reacts at a collision were 4.2 decades off, too high in 8, which misses, and is no better than guessing one value for all (rev-vdW-DF2 was 4.0 decades off, too high in 8, and misses). About half of those references are our estimates from the dose that saturates a face, whereas the calculation is for its best site. The 12 chances that H₂ or CH₄ reacts at a collision with a metal were 1.6 decades off, too high in 12, which passes (rev-vdW-DF2 was 1.0 decades off, too high in 10, and passes). The 43 full layers' densities were 27% off, which misses. On metals the outcome was right for 42 of 43 molecules that react on heating, and 18 of 27 that leave whole, which misses. Another 5 of its slowest cases hadn't ended. No rate was checked for a precursor of Mo, Ru or Hf, on a native oxide, or for any precursor on a layer.", "Of 30 random early layers that were searched again, twice as hard and from another seed, 28 (nine on conductors) were compared in r²SCAN+rVV10, as the other two had since been given another form. The full layer's count changed in 10 (36%), by one molecule in seven and by two in three, so its density is rough. At the same coverage the mean energy of adding moved by 0.05 eV on average (4% of its mean size), either way. The first molecule's moved by over 0.1 eV in five, and by 0.69 eV (32%) at most.", "This is one patch of 1.2 nm² of one glass, whose sites differ from each other and from other patches'.", "Every molecule takes one form, that of the first on the clean face, and counts only if it lies about as close to the face as that. Later reactions, such as further bonds to the face or cross-links, are left out, as are the barriers to adding each molecule. The cell holds a whole number of molecules, so the density comes in steps of 0.84 per nm². A real layer has disorder and gaps that so small a cell can't show.", "Energies are electronic ones, extrapolated to no smearing, with no zero-point, thermal or entropy terms and no spin–orbit coupling. They hold for this slab and coverage, and the slab's size wasn't varied for this case.", "These are calculated steps on ideal slabs, and no forecast of whether or where a film grows, even where the methods agree. A rule that we built on such steps called 22 of 50 published cases of selective deposition rightly (44%), where always saying “no selectivity” gets 25."], "coverages": {"about": "An energy of adding is the equation's, for each molecule that was added since the row before, and is negative where that is favourable. Heights are those of each molecule's top atom above the clean face's four highest heavy atoms. The hidden share and the widest opening (a circle's diameter) are of the molecules' van der Waals spheres, seen from straight above. The spacing is the mean distance to the nearest molecule's foot. Charges are Bader's, for each molecule's largest fragment. All but the energies are r²SCAN+rVV10's.", "in_order": [{"molecules": 0, "per_nm2": 0.0, "protons_on_the_face": {"O–H": 8}, "dipole_e_Å": 0.45, "levels_from_the_vacuum_eV": {"highest_filled": -5.68, "lowest_empty": -1.4}}, {"molecules": 1, "per_nm2": 0.8, "energy_of_adding_eV": {"r²SCAN+rVV10": 0.34, "rev-vdW-DF2": 0.33, "optB88-vdW": 0.23, "HSE06-D3(BJ)": 0.18, "ωB97M-V": 0.29}, "bonds_to_the_face": {"N–Hf": {"for_each_molecule": 2.0, "mean_Å": 2.29}}, "heights_Å": [4.0], "spacing_Å": 10.8, "hidden_share": 0.22, "widest_opening_Å": 8.6, "charge_e": -0.62, "protons_on_the_face": {"O–H": 7}, "dipole_e_Å": 0.47, "levels_from_the_vacuum_eV": {"highest_filled": -5.65, "lowest_empty": -1.36}}, {"molecules": 2, "per_nm2": 1.7, "bonds_to_the_face": {"N–Hf": {"for_each_molecule": 2.0, "mean_Å": 2.29}}, "heights_Å": [2.0, 4.0], "spacing_Å": 3.2, "hidden_share": 0.45, "widest_opening_Å": 5.3, "charge_e": -0.63, "protons_on_the_face": {"O–H": 6}, "dipole_e_Å": 0.58, "levels_from_the_vacuum_eV": {"highest_filled": -5.52, "lowest_empty": -1.2}}, {"molecules": 3, "per_nm2": 2.5, "bonds_to_the_face": {"N–Hf": {"for_each_molecule": 1.7, "mean_Å": 2.25}}, "hydrogen_bonds": {"its N–H to the face's O": {"for_each_molecule": 0.3, "mean_Å": 2.24}}, "heights_Å": [2.4, 3.1, 4.0], "spacing_Å": 4.0, "hidden_share": 0.7, "widest_opening_Å": 4.7, "charge_e": -0.64, "protons_on_the_face": {"O–H": 5}, "dipole_e_Å": 0.61, "levels_from_the_vacuum_eV": {"highest_filled": -4.92, "lowest_empty": -1.16}}, {"molecules": 4, "per_nm2": 3.3, "bonds_to_the_face": {"N–Hf": {"for_each_molecule": 1.5, "mean_Å": 2.22}}, "heights_Å": [2.5, 3.1, 4.9, 5.3], "spacing_Å": 3.0, "hidden_share": 0.81, "widest_opening_Å": 3.1, "charge_e": -0.64, "protons_on_the_face": {"O–H": 4}, "dipole_e_Å": 0.69, "levels_from_the_vacuum_eV": {"highest_filled": -4.75, "lowest_empty": -1.05}}, {"molecules": 5, "per_nm2": 4.2, "is": "the full layer", "bonds_to_the_face": {"N–Hf": {"for_each_molecule": 1.6, "mean_Å": 2.25}}, "heights_Å": [2.5, 3.1, 4.9, 5.2, 5.3], "spacing_Å": 3.0, "hidden_share": 0.94, "widest_opening_Å": 1.4, "charge_e": -0.64, "protons_on_the_face": {"O–H": 3}, "dipole_e_Å": 0.7, "levels_from_the_vacuum_eV": {"highest_filled": -4.71, "lowest_empty": -1.03}}, {"molecules": 6, "per_nm2": 5.0, "is": "one more than the full layer", "bonds_to_the_face": {"N–Hf": {"for_each_molecule": 1.7, "mean_Å": 2.26}}, "hydrogen_bonds": {"the face's O–H to its N": {"for_each_molecule": 0.2, "mean_Å": 2.11}}, "heights_Å": [2.3, 3.2, 4.8, 4.9, 5.2, 7.3], "spacing_Å": 2.8, "hidden_share": 0.95, "widest_opening_Å": 1.0, "charge_e": -0.64, "protons_on_the_face": {"O–H": 2}, "dipole_e_Å": 0.58, "levels_from_the_vacuum_eV": {"highest_filled": -4.84, "lowest_empty": -1.2}}]}, "full_layer": {"criterion": "By our own criterion the layer is full once further molecules would each gain over 0.5 eV less than the first, on average. That is the least limit that we use.", "molecules": 5, "per_nm2": 4.2, "count_by_each_method_among_the_listed_coverages": {"r²SCAN+rVV10": 5, "rev-vdW-DF2": 5, "optB88-vdW": 5, "HSE06-D3(BJ)": 5, "ωB97M-V": 5}}, "values": [{"quantity": "the energy of adding the first molecule", "eV": {"r²SCAN+rVV10": 0.34, "rev-vdW-DF2": 0.33, "optB88-vdW": 0.23, "HSE06-D3(BJ)": 0.18, "ωB97M-V": 0.29}, "agreement": "The slab's 5 methods with dispersion agree on the sign, and span 0.16 eV, or 47% of r²SCAN+rVV10's value."}, {"quantity": "the mean energy of adding a molecule, up to the full layer", "eV": {"r²SCAN+rVV10": 0.39, "rev-vdW-DF2": 0.39, "optB88-vdW": 0.26, "HSE06-D3(BJ)": 0.26, "ωB97M-V": 0.29}, "agreement": "The slab's 5 methods with dispersion agree on the sign, and span 0.13 eV, or 33% of r²SCAN+rVV10's value."}], "structure": {"about": "The full layer as r²SCAN+rVV10 relaxed it, in Å, without the hydrogens on carbon. The vacuum lies along +z.", "cell_in_the_plane": [[11.05, 0.0], [-0.3, 10.82]], "molecules": ["C 2.49 0.68 21.74; C 1.91 0.44 20.36; C 2.98 0.20 19.30; C 2.39 -0.02 17.91; N 3.38 -0.13 16.84; H 4.00 -0.91 17.08", "C 11.46 7.64 19.75; C 10.29 8.40 19.15; C 9.13 7.49 18.74; C 8.01 8.25 18.04; N 7.07 7.44 17.28; H 6.47 6.89 17.89", "C 9.28 1.40 18.04; C 8.63 2.14 19.21; C 7.11 2.21 19.07; C 6.66 3.17 17.98; N 5.22 3.01 17.63; H 4.73 2.80 18.50", "C 1.20 4.53 22.14; C 0.73 4.10 20.76; C 1.88 4.01 19.75; C 1.38 3.78 18.34; N 2.44 3.48 17.35; H 2.82 2.58 17.64", "C 6.69 9.04 22.06; C 5.55 8.71 21.10; C 5.63 7.29 20.56; C 4.55 6.99 19.53; N 4.76 5.74 18.82; H 5.29 5.11 19.41"], "atoms_of_the_face_that_they_are_bonded_to": "Hf 4.16 4.94 16.99; Hf 2.24 10.10 14.76; Hf 7.48 6.66 15.39; Hf 4.87 1.45 15.97; Hf 1.87 3.35 15.15"}, "notes_on_the_results": {"doubts": ["At 200 °C, with the inhibitor at 100 Pa and what it gives off at 0.1 Pa, this layer's free energy is about 1.1 eV a cell above that of the clean face, by r²SCAN+rVV10 and a lone molecule's thermal terms. So it would fill only with more of the inhibitor, or less of that gas."]}, "run_times": ["search for a layer's packing with the learned potential PET-MAD and D3(BJ), 8 runs (120 to 225 atoms): 362 to 603 s each on 32 vCPUs (AMD EPYC, Intel Xeon).", "r²SCAN+rVV10 relaxation, with the learned potential PET-MAD choosing the steps, 3 runs (105 to 157 atoms): 23 to 106 s each on 16 vCPUs (AMD EPYC).", "r²SCAN+rVV10 single point, with a search for lower electronic states, 10 runs (105 to 196 atoms): 104 to 215 s each on 16 vCPUs (AMD EPYC).", "anneals by molecular dynamics, and relaxations with a learned potential, and not DFT, 7 runs (118 to 196 atoms): 139 to 182 s each on one shared H100.", "r²SCAN+rVV10 start of a relaxation, with the learned potential PET-MAD choosing the steps, 35 runs (118 to 196 atoms): 38 to 131 s each on 16 vCPUs (AMD EPYC).", "r²SCAN+rVV10 relaxation of a molecule in the DFT code, with the learned potential PET-MAD choosing the steps, 2 runs (3 to 16 atoms): 34 to 35 s each on 8 vCPUs (Intel Xeon).", "r²SCAN+rVV10 single point of a molecule in the DFT code, with a search for lower electronic states, 2 runs (3 to 16 atoms): 30 to 69 s each on 8 vCPUs (Intel Xeon).", "search for a layer's weakest molecule with the learned potential PET-MAD and D3(BJ) (180 atoms): 55 s on 16 vCPUs (AMD EPYC).", "rev-vdW-DF2 single point, with a search for lower electronic states, 7 runs (105 to 183 atoms): 49 to 111 s each on 16 vCPUs (AMD EPYC, Intel Xeon).", "optB88-vdW single point, with a search for lower electronic states, 7 runs (105 to 183 atoms): 64 to 201 s each on 16 vCPUs (AMD EPYC, Intel Xeon).", "HSE06-D3(BJ) single point, with a search for lower electronic states (105 atoms): 21 s on one H200.", "ωB97M-V single point, with a search for lower electronic states (105 atoms): 47 s on one H200.", "HSE06-D3(BJ) single point, with a search for lower electronic states, 6 runs (118 to 183 atoms): 460 to 877 s each on 16 vCPUs (AMD EPYC, Intel Xeon).", "ωB97M-V single point, with a search for lower electronic states, 6 runs (118 to 183 atoms): 1,594 to 2,880 s each on 16 vCPUs (AMD EPYC, Intel Xeon).", "rev-vdW-DF2 single point of a molecule in the DFT code, with a search for lower electronic states, 2 runs (3 to 16 atoms): 16 to 37 s each on 8 vCPUs (Intel Xeon).", "optB88-vdW single point of a molecule in the DFT code, with a search for lower electronic states, 2 runs (3 to 16 atoms): 17 to 35 s each on 8 vCPUs (Intel Xeon).", "HSE06-D3(BJ) single point of a molecule in the DFT code, with a search for lower electronic states, 2 runs (3 to 16 atoms): 18 to 39 s each on 8 vCPUs (Intel Xeon).", "ωB97M-V single point of a molecule in the DFT code, with a search for lower electronic states, 2 runs (3 to 16 atoms): 69 to 114 s each on 8 vCPUs (Intel Xeon)."]}